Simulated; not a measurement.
{"series": "Ta on Ga's site in GaAs, at each charge, as a scatterer of heat", "what_changes": "the charge", "about": "These values are gathered from the members' own records, and the series may have further members that aren't given here. A pair of members is compared in the methods that have both. The methods disagree on it if two put it in opposite orders, each by more than any stated margin, and it's otherwise too close to tell if one is within that margin. Signs are counted likewise. A percentage is null where the mean size is within the margin. Agreement between methods doesn't show that they're right.", "quantities": [{"quantity": "the thermal resistivity that 1e20 defects per cm³ add at 300 K, in m K/kW", "methods_and_checks": ["Each value is from VASP's force constants in that method, our T-matrix for one defect, and phono3py's Boltzmann equation, with our own sum over the three lowest branches. HSE06 and PBEsol take part of their force constants from r²SCAN, so the three aren't independent. Scattering by free carriers is left out, and for dopants that give them the measured added resistivity is typically four times r²SCAN's. For other impurities r²SCAN's is typically off by a factor of 1.6, either way. Both missed our pass mark of 1.5. Defects nearly always lower the conductivity, so the tally of signs says little here."], "members": [{"member": "a charge of +2", "r²SCAN": 23.3, "HSE06": 23.9, "PBEsol": 27.0}, {"member": "a charge of +1", "note": "It's rough in r²SCAN, for a reason that its own record gives.", "r²SCAN": 25.9}, {"member": "a charge of 0", "r²SCAN": 14.1, "HSE06": 14.7, "PBEsol": 17.8}], "agreement": {"all methods": {"on_each_member's_sign": {"agree": 2, "disagree": 0}, "on_each_pair's_order": {"agree": 1, "disagree": 0}}, "HSE06 against r²SCAN": {"on_each_member's_sign": {"agree": 2, "disagree": 0}, "on_each_pair's_order": {"agree": 1, "disagree": 0}, "mean_difference": 0.6, "mean_absolute_difference_as_percent_of_the_mean_size": 3.2, "mean_absolute_difference_in_changes_between_members_as_percent_of_their_mean_size": 0.0}, "PBEsol against r²SCAN": {"on_each_member's_sign": {"agree": 2, "disagree": 0}, "on_each_pair's_order": {"agree": 1, "disagree": 0}, "mean_difference": 3.7, "mean_absolute_difference_as_percent_of_the_mean_size": 19.8, "mean_absolute_difference_in_changes_between_members_as_percent_of_their_mean_size": 0.0}}}, {"quantity": "the fall in the conductivity, as a mean over directions, at 300 K with 1e20 defects per cm³, in per cent", "methods_and_checks": ["Each value is from VASP's force constants in that method, our T-matrix for one defect, and phono3py's Boltzmann equation, with our own sum over the three lowest branches. HSE06 and PBEsol take part of their force constants from r²SCAN, so the three aren't independent. Scattering by free carriers is left out, and for dopants that give them the measured added resistivity is typically four times r²SCAN's. For other impurities r²SCAN's is typically off by a factor of 1.6, either way. Both missed our pass mark of 1.5. Defects nearly always lower the conductivity, so the tally of signs says little here."], "members": [{"member": "a charge of +2", "r²SCAN": 50.2, "HSE06": 52.8, "PBEsol": 49.9}, {"member": "a charge of +1", "note": "It's rough in r²SCAN, for a reason that its own record gives.", "r²SCAN": 52.7}, {"member": "a charge of 0", "r²SCAN": 37.9, "HSE06": 40.8, "PBEsol": 39.7}], "agreement": {"margin": 1.0, "all methods": {"on_each_member's_sign": {"agree": 2, "disagree": 0}, "on_each_pair's_order": {"agree": 1, "disagree": 0}}, "HSE06 against r²SCAN": {"on_each_member's_sign": {"agree": 2, "disagree": 0}, "on_each_pair's_order": {"agree": 1, "disagree": 0}, "mean_difference": 2.75, "mean_absolute_difference_as_percent_of_the_mean_size": 6.2, "mean_absolute_difference_in_changes_between_members_as_percent_of_their_mean_size": 2.4}, "PBEsol against r²SCAN": {"on_each_member's_sign": {"agree": 2, "disagree": 0}, "on_each_pair's_order": {"agree": 1, "disagree": 0}, "mean_difference": 0.75, "mean_absolute_difference_as_percent_of_the_mean_size": 2.4, "mean_absolute_difference_in_changes_between_members_as_percent_of_their_mean_size": 17.1}}}, {"quantity": "the guest's mean stiffness against being moved alone, as a change in per cent from that of the atom that it replaces", "methods_and_checks": ["Each value is from VASP's force constants in that method, our T-matrix for one defect, and phono3py's Boltzmann equation, with our own sum over the three lowest branches. HSE06 and PBEsol take part of their force constants from r²SCAN, so the three aren't independent. Scattering by free carriers is left out, and for dopants that give them the measured added resistivity is typically four times r²SCAN's. For other impurities r²SCAN's is typically off by a factor of 1.6, either way. Both missed our pass mark of 1.5."], "members": [{"member": "a charge of +2", "r²SCAN": 81.0, "HSE06": 74.0, "PBEsol": 81.0}, {"member": "a charge of +1", "note": "It's rough in r²SCAN, for a reason that its own record gives.", "r²SCAN": 66.0}, {"member": "a charge of 0", "r²SCAN": 64.0, "HSE06": 56.0, "PBEsol": 69.0}], "agreement": {"margin": 2.0, "all methods": {"on_each_member's_sign": {"agree": 2, "disagree": 0}, "on_each_pair's_order": {"agree": 1, "disagree": 0}}, "HSE06 against r²SCAN": {"on_each_member's_sign": {"agree": 2, "disagree": 0}, "on_each_pair's_order": {"agree": 1, "disagree": 0}, "mean_difference": -7.5, "mean_absolute_difference_as_percent_of_the_mean_size": 10.3, "mean_absolute_difference_in_changes_between_members_as_percent_of_their_mean_size": 5.9}, "PBEsol against r²SCAN": {"on_each_member's_sign": {"agree": 2, "disagree": 0}, "on_each_pair's_order": {"agree": 1, "disagree": 0}, "mean_difference": 2.5, "mean_absolute_difference_as_percent_of_the_mean_size": 3.4, "mean_absolute_difference_in_changes_between_members_as_percent_of_their_mean_size": 29.4}}}]}